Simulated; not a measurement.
{"title": "P in place of Si, by its depth in H-covered Si(001)-2×1, strained by +3.0% in its plane", "sort": "surface segregation", "process": "epitaxy on Si from the vapour, or its doping, pretreatment or contamination", "equation": "P (deep) + Si (shallow) → P (shallow) + Si (deep)", "surface": "H-covered Si(001)-2×1, strained by +3.0% in its plane: rows of dimers, eight to a cell. Each dangling bond bears H.", "series": [{"series": "surface segregation, as the strain changes (dopant: P; crystal: Si; face: (001)-2×1; cover: H)", "what_changes": "the strain", "here": "strained by +3.0% in its plane"}, {"series": "surface segregation, as the dopant changes (crystal: Si; face: (001)-2×1; cover: H; strain: strained by +3.0% in its plane)", "what_changes": "the dopant", "here": "P"}, {"series": "surface segregation, as the cover changes (dopant: P; crystal: Si; face: (001)-2×1; strain: strained by +3.0% in its plane)", "what_changes": "the cover", "here": "H"}], "method": {"slab": "The slab has 14 atomic layers, and was built, before its strain, at the bulk's r²SCAN+rVV10 lattice constants. Its lowest two layers are held, as is the underside's ending of H. The top's reconstruction and cover were chosen, and weren't tested against others. The dopant was relaxed from the lattice's sites. No other form, such as an interstitial, was searched for. For this record DFT relaxed all but the 64 held atoms of the slab's 272 (Si₂₂₃PH₄₈), in a periodic cell of 15.84 by 15.84 Å at 90° (2.51 nm²) that is 32.5 Å high.", "dft": "Plane-wave PAW DFT in our DFT code, with a cutoff of 510 eV (around which the plane waves fade out), the single k-point (0.25, 0.25), Gaussian smearing of 0.02 eV and a dipole correction. Each gas is one molecule in a box, at the same cutoff. Structures were converged on r²SCAN+rVV10's own forces, to 0.03 eV/Å unless a doubt says otherwise, by our optimiser, in which a learned potential only chooses the next point. Each energy is then a single point with a search for lower electronic states, magnetic ones included. The values in HSE06-D3(BJ), rev-vdW-DF2 and RPBE are such single points on r²SCAN+rVV10's structures, and not those methods' own minima or saddles. RPBE has no dispersion term, so can put a state that dispersion binds, as it does a large adsorbed molecule, far too high.", "search": "Each slab was relaxed by DFT from the built lattice, with no search for rebuilt forms, so a lower form may exist."}, "known_errors": ["This sort of step missed our check against measurements. Against 6 measured segregation enthalpies on Si(001) and Ge(001), r²SCAN+rVV10 was off by 0.29 eV on average (53% of their mean size), and too low in 4. On the same structures the error was 0.30 eV (53%) in HSE06-D3(BJ), 0.26 eV (47%) in rev-vdW-DF2, 0.28 eV (51%) in RPBE. Of 9 differences over 0.3 eV between those cases, r²SCAN+rVV10 had the right sign in 8, and was off by 0.39 eV (72%) on average. The references are all one laboratory's, from growth that may not have reached equilibrium, and no compound was checked.", "On our structures, mostly of non-metals, VASP's single points repeated 133 of r²SCAN+rVV10's barriers to 0.008 eV on average (1% of their mean size), and 159 reaction energies to 0.012 eV (1%). A finer k-mesh moved such values by under 0.01 eV on average (under 1%), and by 0.17 eV at most.", "Segregation energies can depend more on the k-mesh than that average, where the dopant gives a carrier. A dopant can also give its carrier to the surface's own states, and its energy then needn't have levelled off by the deep reference's layer.", "Energies are electronic ones, extrapolated to no smearing, with no zero-point, thermal or entropy terms and no spin–orbit coupling. They hold for this slab and coverage, and the slab's size wasn't varied for this case."], "values": [{"quantity": "segregation energy to the top atomic layer", "definition": "The neutral slab's energy with the P atom there, less that with it in the ninth atomic layer, so it's negative where the shallower site is favoured. There is one P atom to 251 Å² of the face, so neither state is the dilute bulk's. In a covered site the P atom starts bonded to that site's H.", "eV": {"r²SCAN+rVV10": 0.0, "HSE06-D3(BJ)": -0.02, "rev-vdW-DF2": 0.03, "RPBE": -0.03}, "agreement": "The slab's 3 methods with dispersion lie on both sides of zero, and span 0.05 eV."}, {"quantity": "segregation energy to the second atomic layer", "definition": "As for the value before, at this site.", "eV": {"r²SCAN+rVV10": -0.1, "HSE06-D3(BJ)": -0.1, "rev-vdW-DF2": -0.09, "RPBE": -0.13}, "agreement": "The slab's 3 methods with dispersion agree on the sign, and span 0.01 eV. RPBE, without dispersion, has the same sign as r²SCAN+rVV10."}, {"quantity": "segregation energy to the third atomic layer (between the dimer rows)", "definition": "As for the value before, at this site.", "eV": {"r²SCAN+rVV10": 0.25, "HSE06-D3(BJ)": 0.28, "rev-vdW-DF2": 0.23, "RPBE": 0.21}, "agreement": "The slab's 3 methods with dispersion agree on the sign, and span 0.05 eV, or 20% of r²SCAN+rVV10's value. RPBE, without dispersion, has the same sign as r²SCAN+rVV10."}, {"quantity": "segregation energy to the third atomic layer (under a dimer row)", "definition": "As for the value before, at this site.", "eV": {"r²SCAN+rVV10": -0.26, "HSE06-D3(BJ)": -0.28, "rev-vdW-DF2": -0.23, "RPBE": -0.26}, "agreement": "The slab's 3 methods with dispersion agree on the sign, and span 0.05 eV, or 19% of r²SCAN+rVV10's value. RPBE, without dispersion, has the same sign as r²SCAN+rVV10."}, {"quantity": "segregation energy to the fourth atomic layer (between the dimer rows)", "definition": "As for the value before, at this site.", "eV": {"r²SCAN+rVV10": 0.13, "HSE06-D3(BJ)": 0.15, "rev-vdW-DF2": 0.12, "RPBE": 0.12}, "agreement": "The slab's 3 methods with dispersion agree on the sign, and span 0.03 eV, or 23% of r²SCAN+rVV10's value. RPBE, without dispersion, has the same sign as r²SCAN+rVV10."}, {"quantity": "segregation energy to the fourth atomic layer (under a dimer row)", "definition": "As for the value before, at this site.", "eV": {"r²SCAN+rVV10": -0.17, "HSE06-D3(BJ)": -0.19, "rev-vdW-DF2": -0.15, "RPBE": -0.17}, "agreement": "The slab's 3 methods with dispersion agree on the sign, and span 0.04 eV, or 24% of r²SCAN+rVV10's value. RPBE, without dispersion, has the same sign as r²SCAN+rVV10."}, {"quantity": "segregation energy to the sixth atomic layer", "definition": "As for the value before, at this site.", "eV": {"r²SCAN+rVV10": -0.03, "HSE06-D3(BJ)": -0.03, "rev-vdW-DF2": -0.02, "RPBE": -0.03}, "agreement": "The slab's 3 methods with dispersion agree on the sign, and span 0.01 eV."}, {"quantity": "segregation energy to the top atomic layer, with that site's H gone to the gas as ½ H₂", "definition": "The energy of the slab with a bare P atom in its top layer and of half a H₂ molecule, less that of the wholly covered slab with the P atom in the ninth atomic layer.", "eV": {"r²SCAN+rVV10": -0.45, "HSE06-D3(BJ)": -0.43, "rev-vdW-DF2": -0.49, "RPBE": -0.73}, "agreement": "The slab's 3 methods with dispersion agree on the sign, and span 0.06 eV, or 13% of r²SCAN+rVV10's value. RPBE, without dispersion, has the same sign as r²SCAN+rVV10."}], "notes": ["HSE06-D3(BJ)'s values are less sure, since the program warned of the state “P in the top atomic layer”, the state “P in the second atomic layer”, the state “P in the third atomic layer (between the dimer rows)”, the state “P in the third atomic layer (under a dimer row)”, the state “P in the fourth atomic layer (between the dimer rows)”, the state “P in the fourth atomic layer (under a dimer row)”, the state “P in the sixth atomic layer” and the state “P in the ninth atomic layer” (gap may close)."], "states": {"about": "All of these are r²SCAN+rVV10's, unless a key names another method. An atom's number is its place in the cell, and a bonded neighbour is any atom within about 1.3 times the sum of the covalent radii, which at a saddle can be a mere contact. Bader's charges are left out where their basins were doubtful, and on a slab with covalent bonds between like atoms, where their signs can mislead. Löwdin's are on another scale, and are too positive by the electrons that their orbitals miss, as their mean shows. Atoms' moments are Hirshfeld's. A slab's gap and edges are those of the whole thin slab at its k-points, surface states and underside included, so they aren't the material's own. Those points omit Γ, so they can overstate even the slab's gap, and serve only to compare states. Where a molecule has no bound empty level, its LUMO is a state of its box. The dipole is the whole cell's, and is positive where its positive end is on top.", "each": [{"state": "P in the top atomic layer", "formula": "Si₂₂₃PH₄₈", "forms_relaxed_by_dft": 1, "bonded_neighbours_Å": {"P11": "H271 1.42, Si23 2.35, Si27 2.36, Si12 2.36"}, "loewdin_charges_e": {"P11": 0.12, "mean of all atoms": 0.04}, "moments_muB": {"cell": 1.0}, "gap_eV": {"r²SCAN+rVV10": 0.09, "HSE06-D3(BJ)": 0.2}, "band_edges_from_the_vacuum_eV": {"HSE06-D3(BJ)": {"highest_filled": -3.81, "lowest_empty": -3.61}}, "dipole_e_Å": 0.42, "positions_Å": "P11 8.71 7.92 23.79; Si12 11.07 7.92 23.94; Si23 8.07 5.88 22.79; Si27 8.07 9.95 22.79; H271 8.27 7.92 25.13"}, {"state": "P in the second atomic layer", "formula": "Si₂₂₃PH₄₈", "forms_relaxed_by_dft": 1, "bonded_neighbours_Å": {"P23": "Si39 2.32, Si7 2.34, Si11 2.34, Si38 2.42"}, "loewdin_charges_e": {"P23": -0.01, "mean of all atoms": 0.04}, "moments_muB": {"cell": 0.99}, "gap_eV": {"r²SCAN+rVV10": 0.07, "HSE06-D3(BJ)": 0.17}, "band_edges_from_the_vacuum_eV": {"HSE06-D3(BJ)": {"highest_filled": -3.85, "lowest_empty": -3.68}}, "dipole_e_Å": 0.33, "positions_Å": "Si7 8.67 3.99 23.92; Si11 8.67 7.88 23.92; P23 8.10 5.94 22.75; Si38 5.95 5.94 21.64; Si39 9.93 5.94 21.32"}, {"state": "P in the third atomic layer (between the dimer rows)", "formula": "Si₂₂₃PH₄₈", "forms_relaxed_by_dft": 1, "bonded_neighbours_Å": {"P38": "Si54 2.40, Si58 2.40, Si22 2.41, Si23 2.41"}, "loewdin_charges_e": {"P38": 0.01, "mean of all atoms": 0.04}, "moments_muB": {"cell": 0.81}, "gap_eV": {"r²SCAN+rVV10": 0.04, "HSE06-D3(BJ)": 0.12}, "band_edges_from_the_vacuum_eV": {"HSE06-D3(BJ)": {"highest_filled": -3.82, "lowest_empty": -3.69}}, "dipole_e_Å": 0.32, "positions_Å": "Si22 3.83 5.94 22.81; Si23 8.05 5.94 22.81; P38 5.94 5.94 21.64; Si54 5.94 3.95 20.30; Si58 5.94 7.93 20.30"}, {"state": "P in the third atomic layer (under a dimer row)", "formula": "Si₂₂₃PH₄₈", "forms_relaxed_by_dft": 1, "bonded_neighbours_Å": {"P39": "Si55 2.33, Si59 2.33, Si23 2.34, Si24 2.34"}, "loewdin_charges_e": {"P39": 0.03, "mean of all atoms": 0.04}, "moments_muB": {"cell": 1.0}, "gap_eV": {"r²SCAN+rVV10": 0.08, "HSE06-D3(BJ)": 0.2}, "band_edges_from_the_vacuum_eV": {"HSE06-D3(BJ)": {"highest_filled": -3.93, "lowest_empty": -3.73}}, "dipole_e_Å": 0.26, "positions_Å": "Si23 8.09 5.94 22.79; Si24 11.71 5.94 22.79; P39 9.90 5.94 21.32; Si55 9.90 3.95 20.10; Si59 9.90 7.93 20.10"}, {"state": "P in the fourth atomic layer (between the dimer rows)", "formula": "Si₂₂₃PH₄₈", "forms_relaxed_by_dft": 1, "bonded_neighbours_Å": {"P58": "Si74 2.39, Si75 2.39, Si42 2.40, Si38 2.40"}, "loewdin_charges_e": {"P58": 0.01, "mean of all atoms": 0.04}, "moments_muB": {"cell": 0.69}, "gap_eV": {"r²SCAN+rVV10": 0.03, "HSE06-D3(BJ)": 0.11}, "band_edges_from_the_vacuum_eV": {"HSE06-D3(BJ)": {"highest_filled": -3.83, "lowest_empty": -3.72}}, "dipole_e_Å": 0.27, "positions_Å": "Si38 5.94 5.95 21.65; Si42 5.94 9.89 21.65; P58 5.94 7.92 20.29; Si74 4.01 7.92 18.87; Si75 7.87 7.92 18.87"}, {"state": "P in the fourth atomic layer (under a dimer row)", "formula": "Si₂₂₃PH₄₈", "forms_relaxed_by_dft": 1, "bonded_neighbours_Å": {"P59": "Si39 2.33, Si43 2.33, Si75 2.35, Si76 2.35"}, "loewdin_charges_e": {"P59": 0.02, "mean of all atoms": 0.04}, "moments_muB": {"cell": 0.94}, "gap_eV": {"r²SCAN+rVV10": 0.05, "HSE06-D3(BJ)": 0.14}, "band_edges_from_the_vacuum_eV": {"HSE06-D3(BJ)": {"highest_filled": -3.89, "lowest_empty": -3.75}}, "dipole_e_Å": 0.23, "positions_Å": "Si39 9.90 5.95 21.34; Si43 9.90 9.89 21.34; P59 9.90 7.92 20.09; Si75 7.88 7.92 18.89; Si76 11.92 7.92 18.89"}, {"state": "P in the sixth atomic layer", "formula": "Si₂₂₃PH₄₈", "forms_relaxed_by_dft": 1, "bonded_neighbours_Å": {"P87": "Si102 2.36, Si75 2.37, Si71 2.37, Si103 2.39"}, "loewdin_charges_e": {"P87": 0.02, "mean of all atoms": 0.04}, "moments_muB": {"cell": 0.82}, "gap_eV": {"r²SCAN+rVV10": 0.04, "HSE06-D3(BJ)": 0.12}, "band_edges_from_the_vacuum_eV": {"HSE06-D3(BJ)": {"highest_filled": -3.89, "lowest_empty": -3.77}}, "dipole_e_Å": 0.16, "positions_Å": "Si71 7.87 3.97 18.87; Si75 7.87 7.90 18.87; P87 7.88 5.94 17.54; Si102 5.94 5.94 16.21; Si103 9.90 5.94 16.27"}, {"state": "P in the ninth atomic layer", "formula": "Si₂₂₃PH₄₈", "forms_relaxed_by_dft": 1, "bonded_neighbours_Å": {"P139": "Si122 2.37, Si151 2.37, Si155 2.37, Si123 2.38"}, "loewdin_charges_e": {"P139": 0.02, "mean of all atoms": 0.04}, "moments_muB": {"cell": 0.83}, "gap_eV": {"r²SCAN+rVV10": 0.04, "HSE06-D3(BJ)": 0.12}, "band_edges_from_the_vacuum_eV": {"HSE06-D3(BJ)": {"highest_filled": -3.91, "lowest_empty": -3.8}}, "dipole_e_Å": 0.02, "positions_Å": "Si122 5.94 7.92 14.86; Si123 9.90 7.92 14.90; P139 7.93 7.92 13.57; Si151 7.92 5.95 12.25; Si155 7.93 9.89 12.25"}, {"state": "P in the top atomic layer, without that site's H", "formula": "Si₂₂₃PH₄₇", "forms_relaxed_by_dft": 1, "bonded_neighbours_Å": {"P11": "Si23 2.34, Si27 2.34, Si12 2.34"}, "loewdin_charges_e": {"P11": -0.2, "mean of all atoms": 0.04}, "gap_eV": {"r²SCAN+rVV10": 1.05, "HSE06-D3(BJ)": 1.48}, "band_edges_from_the_vacuum_eV": {"r²SCAN+rVV10": {"highest_filled": -5.04, "lowest_empty": -3.99}, "HSE06-D3(BJ)": {"highest_filled": -5.26, "lowest_empty": -3.78}}, "dipole_e_Å": 0.07, "positions_Å": "P11 8.62 7.92 24.12; Si12 10.96 7.92 24.01; Si23 8.09 6.02 22.86; Si27 8.09 9.81 22.86"}, {"state": "H₂ in the gas", "formula": "H₂", "bonded_neighbours_Å": {"H1": "H2 0.74"}, "loewdin_charges_e": {"H1": 0.04, "mean of all atoms": 0.04}, "homo_lumo_gap_eV": {"r²SCAN+rVV10": 10.91, "HSE06-D3(BJ)": 11.48}}]}, "run_times": ["a run of our DFT code that needed more memory, 8 runs (272 atoms): 456 to 607 s each on 16 vCPUs (AMD EPYC).", "r²SCAN+rVV10 relaxation in our DFT code, with the learned potential PET-MAD choosing the steps, 8 runs (272 atoms): 222 to 399 s each on 32 vCPUs (AMD EPYC, Intel Xeon).", "r²SCAN+rVV10 single point in our DFT code, with a search for lower electronic states, 9 runs (271 to 272 atoms): 301 to 703 s each on 16 vCPUs (AMD EPYC, Intel Xeon).", "r²SCAN+rVV10 relaxation in our DFT code, with the learned potential PET-MAD choosing the steps (271 atoms): 133 s on 16 vCPUs (AMD EPYC).", "r²SCAN+rVV10 relaxation of a molecule in our DFT code, with the learned potential PET-MAD choosing the steps (2 atoms): 15 s on 8 vCPUs (AMD EPYC).", "r²SCAN+rVV10 single point of a molecule in our DFT code, with a search for lower electronic states (2 atoms): 18 s on 8 vCPUs (AMD EPYC).", "rev-vdW-DF2 single point in our DFT code, with a search for lower electronic states, 9 runs (271 to 272 atoms): 261 to 555 s each on 16 vCPUs (AMD EPYC, Intel Xeon).", "RPBE single point in our DFT code, with a search for lower electronic states, 9 runs (271 to 272 atoms): 172 to 639 s each on 16 vCPUs (AMD EPYC, Intel Xeon).", "HSE06-D3(BJ) single point in our DFT code, with a search for lower electronic states, 9 runs (271 to 272 atoms): 32 to 40 s each on one H200.", "rev-vdW-DF2 single point of a molecule in our DFT code, with a search for lower electronic states (2 atoms): 9 s on 8 vCPUs (AMD EPYC).", "RPBE single point of a molecule in our DFT code, with a search for lower electronic states (2 atoms): 6 s on 8 vCPUs (AMD EPYC).", "HSE06-D3(BJ) single point of a molecule in our DFT code, with a search for lower electronic states (2 atoms): 9 s on 8 vCPUs (AMD EPYC).", "ωB97M-V single point of a molecule in our DFT code, with a search for lower electronic states (2 atoms): 22 s on 8 vCPUs (AMD EPYC)."]}